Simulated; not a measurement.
{"title": "A matched pair for the selective deposition of Ru: Ru(tmm)(CO)₃, with ethanedithiol as the inhibitor, on TiN(100) and on Si₃N₄", "precursor": "Ru(tmm)(CO)₃ [tricarbonyl(trimethylenemethane)ruthenium]", "inhibitor": "ethanedithiol [1,2-ethanedithiol]", "series": ["Selective deposition: Ru(tmm)(CO)₃ [tricarbonyl(trimethylenemethane)ruthenium], after each inhibitor, on two surfaces. The first is bare TiN(100), and the second is amorphous Si₃N₄ with 4.3 NH₂ and 4.3 NH per nm²"], "method": "Plane-wave PAW DFT, on periodic slabs. Learned potentials quenched any glass and proposed the poses and paths, and r²SCAN+rVV10 refined the lowest, so it gives the structures, bond lengths and charges. The other functionals' energies are single points on those structures, with hybrids only where the slab has a gap. A lower pose or path may exist, and only a few sorts of first reaction were searched. On a layer those were up to three sorts at what is left of the surface, and one attack on the inhibitor.", "known_errors": "Such calculations failed our test of whether they predict a measured selectivity. A kinetic rule, which we fixed beforehand, turned their energies into a call of growth on one surface, on the other, or with no selectivity. It was right for 22 of 50 published cases (44%), where always saying “no selectivity” is right for 25. Of the 25 selective cases it got 6 and had 3 backwards, and it called 9 of the other 25 selective. Where all the functionals agreed it was right for 19 of 38. On 24 further cases it got 11, as does that same guess. This tests the slabs, the energies and that rule together, and says nothing of any one energy's accuracy. The simpler comparisons of rates that are given here weren't tested themselves, and neither they nor the methods' agreement should be read as a forecast of whether or where a film grows. Each surface is one small, ideal patch, which is taken to stay as it is. A rate is that of the most reactive site that was found, however scarce, so a face with few such sites can seem as reactive as one with many. Steps, grain boundaries, dirt, later reactions, the precursor's decomposition in the gas and the growth of nuclei are left out, so a ratio of first steps' rates isn't a film's selectivity. This method's transition states missed our check against measurements: r²SCAN+rVV10 put 18 of 19, mostly of small molecules on silicon and metals, lower against the gas than experiments do, and was off by 0.38 eV on average (76% of their mean size, or 3.7 decades in a rate at 250 °C), and rev-vdW-DF2 by 0.30 eV (59%). A second check judged r²SCAN+rVV10's mean errors by pass marks that we fixed beforehand. Its measurements are mostly of small molecules, and its desorptions mostly of weakly bound ones, near 200 K. The 55 free-energy barriers to desorption from metals were 22% off, mostly too high, which passes, but is no better than guessing one value for all (rev-vdW-DF2 was 30% off, mostly too low, and misses). Without Au and Ag r²SCAN+rVV10's error is 32%, which would miss. The 31 on bare oxides and graphite were 18% off, which passes (rev-vdW-DF2 was 29% off, and misses). The 20 prefactors of desorption were 1.5 decades off, mostly too high, which only just passes, but is no better than guessing one value for all. The 16 free-energy barriers to a first reaction on metals were 26% off, mostly too low, which misses (rev-vdW-DF2 was 26% off, mostly too low, and misses). The 14 free-energy barriers to a layer's decomposition on metals were 51% off, mostly too high, which misses, and is no better than guessing one value for all (rev-vdW-DF2 was 50% off, and misses). The worst was four times too high, in a perfect layer that left its fragments no free site, and 3 more layers gave no value. The 10 chances that a precursor reacts at a collision were 4.2 decades off, too high in 8, which misses, and is no better than guessing one value for all (rev-vdW-DF2 was 4.0 decades off, too high in 8, and misses). About half of those references are our estimates from the dose that saturates a face, whereas the calculation is for its best site. The 12 chances that H₂ or CH₄ reacts at a collision with a metal were 1.6 decades off, too high in 12, which passes (rev-vdW-DF2 was 1.0 decades off, too high in 10, and passes). The 43 full layers' densities were 27% off, which misses. On metals the outcome was right for 42 of 43 molecules that react on heating, and 18 of 27 that leave whole, which misses. Another 5 of its slowest cases hadn't ended. No rate was checked for a precursor of Mo, Ru or Hf, on a native oxide, or for any precursor on a layer. The Si₃N₄ slab isn't in its lowest form. The values here count from the slab as it was prepared, unless they say otherwise.", "definitions": "Energies are electronic ones, in eV, with no zero-point term. A binding energy, a top and a reaction energy count from the surface and the molecule apart, and are negative where they lie lower. A reaction's top is its highest saddle, or what stands in for one, and its products may lie higher still. Its barrier is that top above the whole molecule's bound state, as it's given. No barrier was searched between that state and the gas or a path's start, so the desorption barrier is taken as the binding's size. A reaction's values are those of the site where its path was followed, and its product may lie lower at another. A table of the fastest reaction's rates takes each method's own fastest at each temperature. But on a layer each reaction's way in from the gas was followed too, and gives the top where it's the harder step. A layer's loss counts from the intact layer, with any co-reactant apart. It's that of one of the better-held molecules, so a weaker one may go sooner, and the last ones later. A method that has no value for it is given r²SCAN+rVV10's in the fates. Those and the uptakes are a freshly dosed layer's, before any co-reactant. A star marks what is bound to the surface, and ·H a molecule or ligand that has taken up a hydrogen.", "rates": {"about": "Rates are by transition-state theory, from each named method's energies on r²SCAN+rVV10's structures, with a value for each temperature. The spread is the range of the methods' logarithms. rev-vdW-DF2 and optB88-vdW are close kin, so their agreement shows little. Gases are ideal, with their translation, rigid rotation, symmetry number and spin. Calculated vibrations are r²SCAN+rVV10's harmonic ones, of the whole molecule and of the surface's light atoms that it engages. A small imaginary one counts as real, and any under 50 cm⁻¹ is raised to that. Vibrations from the clean face are r²SCAN+rVV10's harmonic ones for the same sort of state without the inhibitor, so they leave out any entropy that crowding takes. Estimated vibrations come from a rule of ours, which turns a gas's rigid motions into soft vibrations and is fitted to calculated ones, so their prefactors are only typical ones. On 919 calculated states, most of them outside that fit, it misses the free energy's thermal part by 12% on average (about 13-fold in a rate at 280 °C), and by far more with bulky ligands, so it's shifted to match a like calculated state where there is one. For a bulky precursor that is bonded or reacting on an insulator's layer, that shift instead comes from fits of ours to how tightly its structure is held, made on about 4,000 calculated states. With each face left out in turn, they miss those states' thermal part by 5% on average (about threefold in a rate at 250 °C). They're less sure in the most crowded states, and at a top that is no saddle. On a conductor's layer the same fits are used, and are less sure, since they were made on insulators. They're corrected there by half of their mean miss on the clean face, for that precursor or else for others. Every site is taken to cover 0.2 nm², to match the calculated one, to ignore its neighbours and to trap each molecule that strikes it while it's empty. Desorption follows from that by detailed balance. “At once” marks a constant over kT/h, about 10¹³ s⁻¹, where this theory fails and no spread is given. A reaction's rate is how fast an unreacted site is converted for good, if that were its only reaction. A product can fall back until its by-product leaves, or until a further step uses it up, which is assumed to take a second. Only the time that a site spends unreacted is counted, so a rate can exceed that step's. A layer's group that leaves as a molecule counts as lost only once it's in the gas. An H atom that splits off an arriving molecule on a metal is assumed not to return. The rate includes the wait for a molecule, so it can't exceed the collisions, and methods that all reach that limit may still differ on the barrier. Tunnelling, other conformers and a weakly bound molecule's free gliding are left out, so the spread isn't the whole error. These are single steps on an ideal face, and not rates of growth.", "celsius": [150, 250, 350], "pressures_Pa": {"precursor": 10, "inhibitor": 100}}, "surfaces": {"TiN(100)": {"is": "bare TiN(100)", "work_function_eV": {"r²SCAN+rVV10": 2.79}}, "Si₃N₄": {"is": "amorphous Si₃N₄ with 4.3 NH₂ and 4.3 NH per nm²", "note": "This is one patch of 1.2 nm² of one glass, whose sites differ from each other and from other patches'. Its top has tetrahedra that share an edge, which may be unusually reactive.", "slab's_band_edges_from_the_vacuum_eV": {"r²SCAN+rVV10": {"highest_filled": -4.53, "lowest_empty": -0.76}, "HSE06-D3(BJ)": {"highest_filled": -5.15, "lowest_empty": -0.75}}}}, "precursor_on_the_clean_surfaces": {"TiN(100)": {"cell": "1.16 nm², 104 atoms before the gas, 3×3 k-points and 540 eV", "whole_molecule": {"held_by": "2 bonds between its C and the face's Ti and 3 bonds between its O and the face's Ti", "shortest_distances_Å": {"its C to the face's Ti": 2.13, "its O to the face's Ti": 2.13}, "its_most_stretched_bond": "C–O, by 8%", "bader_charge_of_the_bound_molecule_e": -1.15, "binding_energy_eV": {"r²SCAN+rVV10": -1.53, "rev-vdW-DF2": -1.04, "optB88-vdW": -1.26, "spread": "0.49 eV (32%)"}, "vibrations": "calculated", "desorption": {"log10_prefactor_per_second_at_250_C": 19.3, "log10_rate_constant_per_second": {"r²SCAN+rVV10": [1.7, 5.1, 7.4], "rev-vdW-DF2": [7.6, 9.9, 11.4], "optB88-vdW": [5.0, 7.8, 9.6], "spread": [5.9, 4.8, 4.0]}}}, "fastest_reaction_by_r²SCAN+rVV10_at_250_C": {"equation": "Ru(tmm)(CO)₃ → Ru(tmm)(CO)₂* + CO*", "doubts": ["Some of these results are doubtful; see the notes after them."], "sort": "scission of its Ru–CO bond", "lengths_at_its_top_Å": {"Ru–C, parting": 2.74}, "bader_charge_of_the_gas's_atoms_at_its_end_e": -1.15, "barrier_eV": {"r²SCAN+rVV10": 0.76, "rev-vdW-DF2": 0.74, "optB88-vdW": 0.69, "spread": "0.07 eV (9%)"}, "top_eV": {"r²SCAN+rVV10": -0.77, "rev-vdW-DF2": -0.3, "optB88-vdW": -0.57, "spread": "0.47 eV (61%)"}, "reaction_energy_eV": {"r²SCAN+rVV10": -1.75, "rev-vdW-DF2": -1.32, "optB88-vdW": -1.57, "spread": "0.43 eV (25%)"}, "vibrations": "calculated", "log10_prefactor_per_second_at_250_C": 13.1, "notes_on_the_results": {"doubts": ["By r²SCAN+rVV10 at 250 °C its product mostly falls back, so its rate rests on the assumed further step, and would be higher if that is quicker, as when its parts move apart on the metal or one of them desorbs.", "Its reaction energy is that of a lower form of the product, to which no way was calculated."]}}, "other_reactions": [{"equation": "Ru(tmm)(CO)₃ → RuC₇H₆O₃*, with new covalent bonds", "r²SCAN+rVV10": {"reaction_energy_eV": -1.32}, "notes_on_the_results": {"doubts": ["At 250 °C its product mostly falls back."]}}, {"equation": "Ru(tmm)(CO)₃ → C₇H₅O₃Ru* + H*, by C–H scission, with the H going to the face's N", "r²SCAN+rVV10": {"reaction_energy_eV": 0.11}, "notes_on_the_results": {"doubts": ["At 250 °C its product mostly falls back."]}}]}, "Si₃N₄": {"cell": "1.16 nm², 105 atoms before the gas, 1×1 k-points and 540 eV", "whole_molecule": {"held_by": "no bond or hydrogen bond, going by distances", "shortest_distances_Å": {"its H to the face's N": 2.42}, "bader_charge_of_the_bound_molecule_e": -0.03, "binding_energy_eV": {"r²SCAN+rVV10": -0.68, "rev-vdW-DF2": -0.58, "optB88-vdW": -0.78, "HSE06-D3(BJ)": -0.76, "ωB97M-V": -0.72, "spread": "0.20 eV (29%)"}, "vibrations": "calculated", "desorption": {"log10_prefactor_per_second_at_250_C": 17.0, "log10_rate_constant_per_second": {"r²SCAN+rVV10": [10.3, 11.6, 12.4], "rev-vdW-DF2": [11.5, 12.6, "at once"], "optB88-vdW": [9.1, 10.6, 11.7], "HSE06-D3(BJ)": [9.3, 10.8, 11.8], "ωB97M-V": [9.8, 11.2, 12.1], "spread": [2.4, 2.0, null]}}}, "fastest_reaction_by_r²SCAN+rVV10_at_250_C": {"equation": "Ru(tmm)(CO)₃ → Ru(tmm)(CO)₂* + CO", "sort": "loss of its CO to the gas", "lengths_at_its_top_Å": {"Ru–C, parting": 2.59, "Ru–N, forming": 2.79}, "barrier_eV": {"r²SCAN+rVV10": 1.6, "rev-vdW-DF2": 1.56, "optB88-vdW": 1.49, "HSE06-D3(BJ)": 1.6, "ωB97M-V": 1.57, "spread": "0.11 eV (7%)"}, "top_eV": {"r²SCAN+rVV10": 0.92, "rev-vdW-DF2": 0.98, "optB88-vdW": 0.71, "HSE06-D3(BJ)": 0.84, "ωB97M-V": 0.85, "spread": "0.27 eV (29%)"}, "reaction_energy_with_the_by_product_in_the_gas_eV": {"r²SCAN+rVV10": 0.4, "rev-vdW-DF2": 0.5, "optB88-vdW": 0.27, "HSE06-D3(BJ)": 0.17, "ωB97M-V": 0.06, "spread": "0.44 eV (110%)"}, "desorption_barrier_of_the_by_product_eV": {"r²SCAN+rVV10": 0.23, "rev-vdW-DF2": 0.2, "optB88-vdW": 0.27, "HSE06-D3(BJ)": 0.23, "ωB97M-V": 0.22, "spread": "0.07 eV (30%)"}, "vibrations": "calculated", "log10_prefactor_per_second_at_250_C": 13.0}, "other_reactions": [{"equation": "N–H* + Ru(tmm)(CO)₃ → N–Ru(CO)₃(tmm·H)*", "doubts": ["Some of these results are doubtful; see the notes after them."], "r²SCAN+rVV10": {"reaction_energy_eV": -0.41}, "notes_on_the_results": {"doubts": ["At 250 °C its product mostly falls back.", "Its saddle is very loose, or another motion's.", "Its reaction energy is that of a lower form of the product, to which no way was calculated."]}}, {"equation": "Ru(tmm)(CO)₃ → RuC₇H₆O₃(NH₂)*, with what it took from the face in brackets", "r²SCAN+rVV10": {"reaction_energy_eV": -0.61}}]}}, "inhibitor_on_the_clean_surfaces": {"TiN(100)": {"cell": "1.16 nm², 104 atoms before the gas, 3×3 k-points and 510 eV", "doubts": ["Some of these results are doubtful; see the notes after them."], "whole_molecule": {"held_by": "2 bonds between its S and the face's Ti", "shortest_distances_Å": {"its S to the face's Ti": 2.69}, "bader_charge_of_the_bound_molecule_e": -0.04, "binding_energy_eV": {"r²SCAN+rVV10": -1.22, "rev-vdW-DF2": -1.1, "optB88-vdW": -1.21, "spread": "0.12 eV (10%)"}, "vibrations": "calculated", "desorption": {"log10_prefactor_per_second_at_250_C": 17.3, "log10_rate_constant_per_second": {"r²SCAN+rVV10": [4.0, 6.5, 8.2], "rev-vdW-DF2": [5.4, 7.7, 9.2], "optB88-vdW": [4.1, 6.7, 8.4], "spread": [1.4, 1.2, 1.0]}}}, "fastest_reaction_by_r²SCAN+rVV10_at_250_C": {"equation": "ethanedithiol → C₂H₅S₂* + H*, by S–H scission, with the H going to the face's N", "doubts": ["Some of these results are doubtful; see the notes after them."], "sort": "scission of its S–H bond at the face's N", "lengths_at_its_top_Å": {"S–H, parting": 1.53, "H–N, forming": 1.51}, "bader_charge_of_the_gas's_atoms_at_its_end_e": -0.27, "barrier_eV": {"r²SCAN+rVV10": 0.16, "rev-vdW-DF2": 0.19, "optB88-vdW": 0.23, "spread": "0.07 eV (44%)"}, "top_eV": {"r²SCAN+rVV10": -1.06, "rev-vdW-DF2": -0.91, "optB88-vdW": -0.98, "spread": "0.15 eV (14%)"}, "vibrations": "calculated", "log10_prefactor_per_second_at_250_C": 12.5, "notes_on_the_results": {"doubts": ["By r²SCAN+rVV10 at 250 °C its H could return within a second, so its rate holds only if that H is carried off."]}}, "log10_rate_of_the_fastest_reaction_per_site_per_second": {"r²SCAN+rVV10": [5.4, 5.4, 5.3], "rev-vdW-DF2": [5.4, 5.4, 5.3], "optB88-vdW": [5.4, 5.4, 5.3], "spread": [0.0, 0.0, 0.0]}, "other_reactions": [{"equation": "ethanedithiol → C₂H₅S₂* + H*, by S–H scission, on the face's metal atoms"}], "notes_on_the_results": {"doubts": ["The program warned of the electronic state or energy of the bound molecule (density in vacuum)."]}}, "Si₃N₄": {"cell": "1.16 nm², 105 atoms before the gas, 1×1 k-points and 510 eV", "whole_molecule": {"held_by": "1 hydrogen bond between its S and the face's H and 1 hydrogen bond between its H and the face's N", "shortest_distances_Å": {"its S to the face's H": 2.67, "its H to the face's N": 2.38}, "bader_charge_of_the_bound_molecule_e": -0.03, "binding_energy_eV": {"r²SCAN+rVV10": -0.8, "rev-vdW-DF2": -0.74, "optB88-vdW": -0.89, "HSE06-D3(BJ)": -0.92, "ωB97M-V": -0.82, "spread": "0.18 eV (23%)"}, "vibrations": "calculated", "desorption": {"log10_prefactor_per_second_at_250_C": 16.5, "log10_rate_constant_per_second": {"r²SCAN+rVV10": [8.2, 9.8, 10.9], "rev-vdW-DF2": [9.0, 10.4, 11.4], "optB88-vdW": [7.2, 9.0, 10.2], "HSE06-D3(BJ)": [6.8, 8.7, 9.9], "ωB97M-V": [8.0, 9.7, 10.7], "spread": [2.2, 1.7, 1.5]}}}, "fastest_reaction_by_r²SCAN+rVV10_at_250_C": {"equation": "NH₂* + ethanedithiol → C₂H₅S₂* + NH₃", "doubts": ["Some of these results are doubtful; see the notes after them."], "sort": "condensation of its S–H with the face's N–H group", "lengths_at_its_top_Å": {"S–H, parting": 2.52, "H–N, forming": 1.02, "Si–S, forming": 2.72}, "barrier_eV": {"r²SCAN+rVV10": 0.92, "rev-vdW-DF2": 0.83, "optB88-vdW": 0.91, "HSE06-D3(BJ)": 0.91, "ωB97M-V": 1.02, "spread": "0.19 eV (21%)"}, "top_eV": {"r²SCAN+rVV10": 0.12, "rev-vdW-DF2": 0.09, "optB88-vdW": 0.02, "HSE06-D3(BJ)": -0.01, "ωB97M-V": 0.2, "spread": "0.21 eV (175%)"}, "reaction_energy_with_the_by_product_in_the_gas_eV": {"r²SCAN+rVV10": -0.2, "rev-vdW-DF2": -0.23, "optB88-vdW": -0.29, "HSE06-D3(BJ)": -0.37, "ωB97M-V": -0.2, "spread": "0.17 eV (85%)"}, "desorption_barrier_of_the_by_product_eV": {"r²SCAN+rVV10": 0.52, "rev-vdW-DF2": 0.49, "optB88-vdW": 0.54, "HSE06-D3(BJ)": 0.54, "ωB97M-V": 0.52, "spread": "0.05 eV (10%)"}, "vibrations": "calculated", "log10_prefactor_per_second_at_250_C": 11.0, "notes_on_the_results": {"doubts": ["One of its bonds parts where no saddle was located, so its saddle is that of another stage."]}}, "log10_rate_of_the_fastest_reaction_per_site_per_second": {"r²SCAN+rVV10": [-3.3, -2.8, -2.4], "rev-vdW-DF2": [-3.0, -2.5, -2.2], "optB88-vdW": [-2.2, -1.9, -1.6], "HSE06-D3(BJ)": [-1.8, -1.6, -1.4], "ωB97M-V": [-4.3, -3.5, -3.0], "spread": [2.5, 1.9, 1.6]}, "other_reactions": [{"equation": "ethanedithiol → C₂H₅S₂* + H*, by S–H scission, opening one of the face's Si–N bonds", "notes_on_the_results": {"doubts": ["At 250 °C its product mostly falls back.", "A path with a saddle 0.12 eV lower was passed over, for its poorer product or its other stages."]}}]}}, "inhibitor_layers": {"TiN(100)": {"form": "a layer of C₂H₅S₂ from ethanedithiol, held by S–Ti bonds (ethanedithiol → C₂H₅S₂* + ½ H₂)", "doubts": ["Some of these results are doubtful; see the notes after them."], "molecules_in_the_cell": 6, "molecules_per_nm2": 3.4, "height_Å": 4.5, "bonds_to_the_face": {"S–Ti": {"for_each_molecule": 2.0, "mean_Å": 2.58}}, "share_of_the_face_hidden_from_above": 0.92, "widest_opening_from_above_Å": 1.5, "widest_opening_with_one_missing_Å": 4.2, "energy_of_adding_the_first_eV": {"r²SCAN+rVV10": -2.02, "rev-vdW-DF2": -1.77, "optB88-vdW": -1.9, "spread": "0.25 eV (12%)"}, "loss_by_heat": {"equation": "C₂H₅S₂* → C₂H₄ + HS* + S*", "doubts": ["Some of these results are doubtful; see the notes after them."], "top_eV": {"r²SCAN+rVV10": 1.6, "rev-vdW-DF2": 1.52, "optB88-vdW": 1.42, "spread": "0.18 eV (11%)"}, "reaction_energy_eV": {"r²SCAN+rVV10": 0.33, "rev-vdW-DF2": 0.44, "optB88-vdW": 0.28, "spread": "0.16 eV (48%)"}, "vibrations": "calculated and estimated", "log10_rate_of_crossing_its_top_per_molecule_per_second": {"r²SCAN+rVV10": [-4.0, -0.4, 2.0], "rev-vdW-DF2": [-3.1, 0.3, 2.6], "optB88-vdW": [-1.9, 1.2, 3.4], "spread": [2.1, 1.6, 1.4]}, "notes_on_the_results": {"doubts": ["By r²SCAN+rVV10 at 250 °C its product mostly falls back, so its rate of crossing is an upper limit on its decomposing by this path.", "Bonds other than its own changed too, and the energies include that.", "In C₂H₅S₂* → C₂H₄ + HS* + S* nothing was followed to the gas. Its products lie where the path ended, which may be far above their lowest places. So the molecule may decompose nearly as fast as it crosses that top.", "Its molecules also rest on the face by a fully bonded N, O or S. Scissions at that atom weren't searched, so the layer may go far sooner than this."]}}, "notes_on_the_results": {"doubts": ["The program warned of the cell with 7 molecules (density in vacuum)."]}}, "Si₃N₄": {"form": "a layer of C₂H₅S₂ from ethanedithiol, held by S–Si bonds, in place of some of the face's NH₂ (ethanedithiol + NH₂* → C₂H₅S₂* + NH₃)", "molecules_in_the_cell": 4, "molecules_per_nm2": 3.4, "height_Å": 3.2, "bonds_to_the_face": {"S–Si": {"for_each_molecule": 1.0, "mean_Å": 2.16}}, "share_of_the_face_hidden_from_above": 0.87, "widest_opening_from_above_Å": 2.4, "widest_opening_with_one_missing_Å": 3.9, "face's_protons_left_in_the_cell": {"N–H": 7}, "energy_of_adding_the_first_eV": {"r²SCAN+rVV10": -0.49, "rev-vdW-DF2": -0.5, "optB88-vdW": -0.57, "HSE06-D3(BJ)": -0.73, "ωB97M-V": -0.49, "spread": "0.24 eV (49%)"}, "loss_by_heat": {"equation": "C₂H₅S₂* → C₂H₄S + S* + H*", "doubts": ["Some of these results are doubtful; see the notes after them."], "top_eV": {"r²SCAN+rVV10": 2.08, "rev-vdW-DF2": 1.95, "optB88-vdW": 2.0, "HSE06-D3(BJ)": 2.16, "ωB97M-V": 2.4, "spread": "0.45 eV (22%)"}, "reaction_energy_with_the_by_product_in_the_gas_eV": {"r²SCAN+rVV10": 1.54, "rev-vdW-DF2": 1.44, "optB88-vdW": 1.58, "HSE06-D3(BJ)": 1.69, "ωB97M-V": 1.69, "spread": "0.25 eV (16%)"}, "vibrations": "calculated", "log10_rate_per_molecule_per_second": {"r²SCAN+rVV10": [-11.2, -6.7, -3.6], "rev-vdW-DF2": [-9.7, -5.5, -2.6], "optB88-vdW": [-10.3, -6.0, -3.0], "HSE06-D3(BJ)": [-12.3, -7.5, -4.3], "ωB97M-V": [-15.1, -9.8, -6.2], "spread": [5.4, 4.3, 3.6]}, "notes_on_the_results": {"doubts": ["The layer is crowded, in that its weakest molecule gains 0.3 eV less than a lone one in r²SCAN+rVV10. Any one molecule's loss can relieve that, so a fast loss may only thin the layer."]}}, "notes_on_the_results": {"doubts": ["By r²SCAN+rVV10 this form wouldn't be taken up in 100 s at 100 Pa and then stay for a second, between 100 and 300 °C, so the layer may not form."]}}}, "precursor_on_a_full_layer": {"TiN(100)": {"note": "These take the layer as given, though r²SCAN+rVV10 doesn't show it to stay at 350 °C.", "cell": "1.78 nm², with 214 atoms in the slab and its layer, 2×2 k-points and a cutoff of 540 eV", "not_searched": ["The clean face's reaction Ru(tmm)(CO)₃ → C₇H₅O₃Ru* + H*, by C–H scission, with the H going to the face's N wasn't searched here.", "The clean face's reaction Ru(tmm)(CO)₃ → RuC₇H₆O₃*, with new covalent bonds wasn't searched here."], "whole_molecule": {"held_by": "no bond or hydrogen bond, going by distances", "shortest_distances_Å": {"its O to the face's Ti": 2.87}, "height_of_its_Ru_above_the_undisturbed_layer's_highest_heavy_atom_Å": 1.9, "bader_charge_of_the_bound_molecule_e": -0.06, "binding_energy_eV": {"r²SCAN+rVV10": -0.52, "rev-vdW-DF2": -0.38, "optB88-vdW": -0.59, "spread": "0.21 eV (40%)"}, "vibrations": "estimated", "desorption": {"log10_rate_constant_per_second": {"r²SCAN+rVV10": [12.7, "at once", "at once"], "rev-vdW-DF2": ["at once", "at once", "at once"], "optB88-vdW": [11.9, 13.0, "at once"]}}}, "fastest_reaction_by_r²SCAN+rVV10_at_250_C": {"equation": "[C₂H₅S₂]* + Ru(tmm)(CO)₃ → [C₂H₅S₂]Ru(tmm)(CO)₂* + CO, where the inhibitor's group is in square brackets", "doubts": ["Some of these results are doubtful; see the notes after them."], "sort": "an attack at a lone pair of the inhibitor's S", "lengths_at_its_top_Å": {"Ru–C, parting": 2.95, "Ru–S, forming": 3.71}, "barrier_eV": {"r²SCAN+rVV10": 1.69, "rev-vdW-DF2": 1.61, "optB88-vdW": 1.53, "spread": "0.16 eV (9%)"}, "reaction_energy_with_the_by_product_in_the_gas_eV": {"r²SCAN+rVV10": 0.59, "rev-vdW-DF2": 0.68, "optB88-vdW": 0.48, "spread": "0.20 eV (34%)"}, "desorption_barrier_of_the_by_product_eV": {"r²SCAN+rVV10": 0.1, "rev-vdW-DF2": 0.08, "optB88-vdW": 0.12, "spread": "0.04 eV (40%)"}, "vibrations": "estimated", "log10_prefactor_per_second_at_250_C": 13.0, "notes_on_the_results": {"doubts": ["Its saddle wasn't followed down to the reactants and the products.", "The search met a form of the layer that lies 0.44 eV below the one that it was given, and its energies count from that."]}}, "log10_rate_of_the_fastest_reaction_per_site_per_second": {"r²SCAN+rVV10": [-15.0, -12.3, -10.4], "rev-vdW-DF2": [-15.7, -12.8, -10.8], "optB88-vdW": [-12.2, -10.0, -8.5], "spread": [3.5, 2.8, 2.3]}, "other_reactions": [{"equation": "Ru(tmm)(CO)₃ → Ru(tmm)(CO)₂* + CO*", "doubts": ["Some of these results are doubtful; see the notes after them."], "r²SCAN+rVV10": {"reaction_energy_eV": 0.25}, "notes_on_the_results": {"doubts": ["At 250 °C its product mostly falls back.", "Its saddle wasn't followed down to the reactants and the products.", "The search met a form of the layer that lies 0.44 eV below the one that it was given, and its energies count from that."]}}], "notes_on_the_results": {"doubts": ["The search met a form of the layer that lies 0.44 eV below the one that it was given, and its energies count from that."]}}, "Si₃N₄": {"note": "These take the layer as given, though r²SCAN+rVV10 doesn't show it to stay at 150 or 250 or 350 °C.", "cell": "1.16 nm², with 129 atoms in the slab and its layer, 1×1 k-points and a cutoff of 540 eV", "not_searched": ["The clean face's reaction Ru(tmm)(CO)₃ → RuC₇H₆O₃(NH₂)*, with what it took from the face in brackets wasn't searched here."], "whole_molecule": {"held_by": "no bond or hydrogen bond, going by distances", "shortest_distances_Å": {"its H to an inhibitor's H": 2.16}, "height_of_its_Ru_above_the_undisturbed_layer's_highest_heavy_atom_Å": 2.4, "bader_charge_of_the_bound_molecule_e": -0.02, "binding_energy_eV": {"r²SCAN+rVV10": -0.53, "rev-vdW-DF2": -0.46, "optB88-vdW": -0.68, "HSE06-D3(BJ)": -0.57, "ωB97M-V": -0.61, "spread": "0.22 eV (42%)"}, "vibrations": "estimated", "desorption": {"log10_rate_constant_per_second": {"r²SCAN+rVV10": [12.6, "at once", "at once"], "rev-vdW-DF2": ["at once", "at once", "at once"], "optB88-vdW": [10.8, 12.1, 13.0], "HSE06-D3(BJ)": [12.1, "at once", "at once"], "ωB97M-V": [11.6, 12.8, "at once"]}}}, "fastest_reaction_by_r²SCAN+rVV10_at_250_C": {"equation": "[C₂H₅S₂]* + Ru(tmm)(CO)₃ → [C₂H₅S₂]Ru(tmm)(CO)₂* + CO, where the inhibitor's group is in square brackets", "doubts": ["Some of these results are doubtful; see the notes after them."], "sort": "an attack at a lone pair of the inhibitor's S", "lengths_at_its_top_Å": {"Ru–C, parting": 2.7, "Ru–S, forming": 3.08}, "barrier_eV": {"r²SCAN+rVV10": 1.7, "rev-vdW-DF2": 1.63, "optB88-vdW": 1.57, "HSE06-D3(BJ)": 1.69, "ωB97M-V": 1.6, "spread": "0.13 eV (8%)"}, "reaction_energy_with_the_by_product_in_the_gas_eV": {"r²SCAN+rVV10": 0.43, "rev-vdW-DF2": 0.45, "optB88-vdW": 0.27, "HSE06-D3(BJ)": 0.28, "ωB97M-V": 0.13, "spread": "0.32 eV (74%)"}, "desorption_barrier_of_the_by_product_eV": {"r²SCAN+rVV10": 0.22, "rev-vdW-DF2": 0.21, "optB88-vdW": 0.28, "HSE06-D3(BJ)": 0.22, "ωB97M-V": 0.24, "spread": "0.07 eV (32%)"}, "vibrations": "estimated", "log10_prefactor_per_second_at_250_C": 13.4, "notes_on_the_results": {"doubts": ["Its saddle wasn't followed down to the reactants and the products.", "The search met a form of the layer that lies 0.21 eV below the one that it was given, and its energies count from that."]}}, "log10_rate_of_the_fastest_reaction_per_site_per_second": {"r²SCAN+rVV10": [-14.8, -12.1, -10.1], "rev-vdW-DF2": [-14.8, -12.0, -10.1], "optB88-vdW": [-11.6, -9.4, -7.9], "HSE06-D3(BJ)": [-14.3, -11.6, -9.8], "ωB97M-V": [-12.7, -10.3, -8.7], "spread": [3.2, 2.7, 2.2]}, "other_reactions": [{"equation": "Ru(tmm)(CO)₃ → Ru(tmm)(CO)₂* + CO", "r²SCAN+rVV10": {"reaction_energy_with_the_by_product_in_the_gas_eV": 1.77}, "notes_on_the_results": {"doubts": ["The search met a form of the layer that lies 0.21 eV below the one that it was given, and its energies count from that."]}}], "notes_on_the_results": {"doubts": ["The search met a form of the layer that lies 0.21 eV below the one that it was given, and its energies count from that."]}}}, "precursor_on_a_layer_with_one_molecule_missing": {"TiN(100)": {"note": "These take the layer as given, though r²SCAN+rVV10 doesn't show it to stay at 350 °C.", "cell": "1.78 nm², with 205 atoms in the slab and its layer, 2×2 k-points and a cutoff of 540 eV", "not_searched": ["The clean face's reaction Ru(tmm)(CO)₃ → C₇H₅O₃Ru* + H*, by C–H scission, with the H going to the face's N wasn't searched here.", "The clean face's reaction Ru(tmm)(CO)₃ → RuC₇H₆O₃*, with new covalent bonds wasn't searched here."], "whole_molecule": {"held_by": "bonding of its O to the face's Ti", "shortest_distances_Å": {"its O to the face's Ti": 2.29}, "height_of_its_Ru_above_the_undisturbed_layer's_highest_heavy_atom_Å": 1.4, "bader_charge_of_the_bound_molecule_e": -0.08, "binding_energy_eV": {"r²SCAN+rVV10": -0.9, "rev-vdW-DF2": -0.72, "optB88-vdW": -1.0, "spread": "0.28 eV (31%)"}, "vibrations": "estimated", "desorption": {"log10_prefactor_per_second_at_250_C": 17.3, "log10_rate_constant_per_second": {"r²SCAN+rVV10": [7.4, 9.4, 10.6], "rev-vdW-DF2": [9.6, 11.1, 12.1], "optB88-vdW": [6.2, 8.4, 9.8], "spread": [3.4, 2.7, 2.3]}}}, "fastest_reaction_by_r²SCAN+rVV10_at_250_C": {"equation": "[C₂H₅S₂]* + Ru(tmm)(CO)₃ → [C₂H₅S₂]Ru(tmm)(CO)₂* + CO, where the inhibitor's group is in square brackets", "doubts": ["Its way in between the inhibitors wasn't followed all the way from the gas, and may have a higher point.", "Some of these results are doubtful; see the notes after them."], "sort": "an attack at a lone pair of the inhibitor's S", "lengths_at_its_top_Å": {"Ru–C, parting": 2.61, "Ru–S, forming": 3.14}, "barrier_eV": {"r²SCAN+rVV10": 1.73, "rev-vdW-DF2": 1.69, "optB88-vdW": 1.64, "spread": "0.09 eV (5%)"}, "reaction_energy_with_the_by_product_in_the_gas_eV": {"r²SCAN+rVV10": 0.05, "rev-vdW-DF2": 0.24, "optB88-vdW": -0.04, "spread": "0.28 eV"}, "desorption_barrier_of_the_by_product_eV": {"r²SCAN+rVV10": 0.22, "rev-vdW-DF2": 0.19, "optB88-vdW": 0.26, "spread": "0.07 eV (32%)"}, "vibrations": "estimated", "log10_prefactor_per_second_at_250_C": 12.1, "notes_on_the_results": {"doubts": ["Its saddle wasn't followed down to the reactants and the products.", "The search met a form of the layer that lies 0.24 eV below the one that it was given, and its energies count from that.", "Other bonds changed too, or an inhibitor was pushed up, and the energies include that."]}}, "log10_rate_of_the_fastest_reaction_per_site_per_second": {"r²SCAN+rVV10": [-11.5, -9.6, -8.2], "rev-vdW-DF2": [-13.3, -11.0, -9.4], "optB88-vdW": [-9.3, -7.8, -6.7], "spread": [4.0, 3.2, 2.7]}, "notes_on_the_results": {"doubts": ["The search met a form of the layer that lies 0.24 eV below the one that it was given, and its energies count from that."]}}, "Si₃N₄": {"note": "These take the layer as given, though r²SCAN+rVV10 doesn't show it to stay at 150 or 250 or 350 °C.", "cell": "1.16 nm², with 123 atoms in the slab and its layer, 1×1 k-points and a cutoff of 540 eV", "not_searched": ["The clean face's reaction Ru(tmm)(CO)₃ → RuC₇H₆O₃(NH₂)*, with what it took from the face in brackets wasn't searched here."], "whole_molecule": {"held_by": "no bond or hydrogen bond, going by distances", "shortest_distances_Å": {"its C to the face's H": 2.5}, "height_of_its_Ru_above_the_undisturbed_layer's_highest_heavy_atom_Å": 1.0, "bader_charge_of_the_bound_molecule_e": -0.04, "binding_energy_eV": {"r²SCAN+rVV10": -0.77, "rev-vdW-DF2": -0.69, "optB88-vdW": -0.98, "HSE06-D3(BJ)": -0.83, "ωB97M-V": -0.9, "spread": "0.29 eV (38%)"}, "vibrations": "estimated", "desorption": {"log10_prefactor_per_second_at_250_C": 17.6, "log10_rate_constant_per_second": {"r²SCAN+rVV10": [9.7, 11.2, 12.2], "rev-vdW-DF2": [10.6, 12.0, 12.9], "optB88-vdW": [7.3, 9.2, 10.6], "HSE06-D3(BJ)": [8.9, 10.6, 11.7], "ωB97M-V": [8.1, 10.0, 11.2], "spread": [3.3, 2.8, 2.3]}}}, "fastest_reaction_by_r²SCAN+rVV10_at_250_C": {"equation": "[C₂H₅S₂]* + Ru(tmm)(CO)₃ → [C₂H₅S₂]Ru(tmm)(CO)₂* + CO, where the inhibitor's group is in square brackets", "doubts": ["Some of these results are doubtful; see the notes after them."], "sort": "an attack at a lone pair of the inhibitor's S", "lengths_at_its_top_Å": {"Ru–C, parting": 2.61, "Ru–S, forming": 3.04}, "barrier_eV": {"r²SCAN+rVV10": 1.93, "rev-vdW-DF2": 1.86, "optB88-vdW": 1.91, "HSE06-D3(BJ)": 1.98, "ωB97M-V": 1.95, "spread": "0.12 eV (6%)"}, "reaction_energy_with_the_by_product_in_the_gas_eV": {"r²SCAN+rVV10": 0.48, "rev-vdW-DF2": 0.51, "optB88-vdW": 0.34, "HSE06-D3(BJ)": 0.36, "ωB97M-V": 0.22, "spread": "0.29 eV (60%)"}, "desorption_barrier_of_the_by_product_eV": {"r²SCAN+rVV10": 0.14, "rev-vdW-DF2": 0.13, "optB88-vdW": 0.18, "HSE06-D3(BJ)": 0.16, "ωB97M-V": 0.15, "spread": "0.05 eV (36%)"}, "vibrations": "estimated", "log10_prefactor_per_second_at_250_C": 13.4, "notes_on_the_results": {"doubts": ["Its saddle wasn't followed down to the reactants and the products.", "The search met a form of the layer that lies 0.21 eV below the one that it was given, and its energies count from that."]}}, "log10_rate_of_the_fastest_reaction_per_site_per_second": {"r²SCAN+rVV10": [-14.7, -12.0, -10.0], "rev-vdW-DF2": [-14.9, -12.1, -10.2], "optB88-vdW": [-12.1, -9.8, -8.2], "HSE06-D3(BJ)": [-14.5, -11.8, -9.9], "ωB97M-V": [-13.4, -10.9, -9.2], "spread": [2.8, 2.3, 2.0]}, "other_reactions": [{"equation": "Ru(tmm)(CO)₃ → Ru(tmm)(CO)₂* + CO", "doubts": ["Some of these results are doubtful; see the notes after them."], "r²SCAN+rVV10": {"reaction_energy_with_the_by_product_in_the_gas_eV": 0.82}, "notes_on_the_results": {"doubts": ["Its saddle wasn't followed down to the reactants and the products.", "The search met a form of the layer that lies 0.21 eV below the one that it was given, and its energies count from that."]}}], "notes_on_the_results": {"doubts": ["The search met a form of the layer that lies 0.21 eV below the one that it was given, and its energies count from that."]}}}, "comparison": {"about": "These are calculated steps on ideal slabs, and no forecast of whether or where a film grows, even where the methods agree. A rule that we built on such steps called 22 of 50 published cases of selective deposition rightly (44%), where always saying “no selectivity” gets 25. What follows comes from the same states as the rates above. The precursor's uptake is how often an empty site gains it for at least a second. Where the bound molecule stays that long, every collision is assumed to count, less any that a calculated saddle before that state turns back. Otherwise it's the collisions times the chance of its likeliest reaction that leaves its central atom there. It has a range where a product can fall back or carry that atom off, or where the whole molecule, if it ignored its neighbours, would fill most sites but leaves within a second, as the further step that uses that state up takes a second or no time. Where r²SCAN+rVV10 has a by-product leave within that second, its calculated exit is the further step, and gives no range. By our own criterion the inhibitor stays where a lone molecule takes the layer's form within 100 s at 100 Pa, and then can't return to the gas within a second. A form that loses an H to a metal, or an acidic one to a bare metallic nitride's N or a metal's adsorbed O (whose hop to the metal is assumed), stays instead unless it's over 0.2 eV uphill in free energy, with that H adsorbed or gone as H₂ at 0.1 Pa, and always where we lack the H's energy. The layer is then taken to be complete, unless heat removes one of its molecules, or takes one over the top of a scission on a metal (other than a β hydrogen's), within a second, which may only thin it, and the precursor then has no rate. Nor has it where a form that wouldn't last crosses such a top, or loses one of two fragments other than H, sooner than it returns to the gas. Otherwise, where no form stays the surface is taken to be clean, though a few molecules may still break there, and where only another form does, whose layer wasn't calculated, the precursor has no rate. A layer is full by our own cut-off on what a further molecule gains, and a missing molecule's site is as it was before the inhibitor came. Further bonds, cross-links and reactions of a molecule's leftover ligands are left out, and only a few sorts of loss were searched. A form that has given off a by-product is assumed not to return, though on a hydroxylated oxide it might, by taking a neighbouring OH's proton.", "the_inhibitor's_fate": {"TiN(100)": {"note": "These leave out a possible way of decomposing, which wasn't searched.", "r²SCAN+rVV10": ["stays", "stays", "thins or decomposes"], "rev-vdW-DF2": ["stays", "thins or decomposes", "thins or decomposes"], "optB88-vdW": ["stays", "thins or decomposes", "thins or decomposes"]}, "Si₃N₄": {"r²SCAN+rVV10": ["reacts too slowly to stay", "reacts too slowly to stay", "reacts too slowly to stay"], "rev-vdW-DF2": ["reacts too slowly to stay", "reacts too slowly to stay", "reacts too slowly to stay"], "optB88-vdW": ["reacts too slowly to stay", "stays", "stays"], "HSE06-D3(BJ)": ["stays", "stays", "stays"], "ωB97M-V": ["reacts too slowly to stay", "reacts too slowly to stay", "reacts too slowly to stay"]}}, "log10_of_the_precursor's_uptake_on_TiN(100)_over_that_on_Si₃N₄": {"without the inhibitor": {"r²SCAN+rVV10": ["9.8 to 14.6", "7.6 to 13.8", "4.3 to 12.1"], "rev-vdW-DF2": ["6.8 to 14.6", "3.6 to 12.0", "0.9 to 9.7"], "optB88-vdW": ["6.6 to 12.8", "3.6 to 11.2", "0.9 to 9.0"], "spread": [3.2, 4.0, 3.4]}}, "at_250_C": {"the inhibitor": "By r²SCAN+rVV10, on TiN(100) the inhibitor stays, and on Si₃N₄ it reacts too slowly to stay. On TiN(100) the layer's form lasts only if the H that it loses is carried off. On TiN(100) heat breaks up a better-held molecule of the layer in very roughly 10^0 s (C₂H₅S₂* → C₂H₄ + HS* + S*, +0.3 eV), though its fragments may rejoin. What that leaves can differ from the calculated gap. On TiN(100) the layer may decompose far sooner than calculated, by a scission that wasn't searched. On TiN(100) no rate is given for the layer's loss by H₂. On Si₃N₄ the inhibitor would react in about 10^2.8 s, so a longer dose or a slightly lower barrier would leave some of it. By rev-vdW-DF2 and optB88-vdW, on TiN(100) it thins or decomposes. By optB88-vdW and HSE06-D3(BJ), on Si₃N₄ it stays.", "without the inhibitor": "By r²SCAN+rVV10, on TiN(100) the precursor is taken up by reacting (Ru(tmm)(CO)₃ → Ru(tmm)(CO)₂* + CO*), at about 10^3 s⁻¹, or at about 10^4 s⁻¹ if the product of another path (Ru(tmm)(CO)₃ → RuC₇H₆O₃*, with new covalent bonds), which can fall back, is used up at once. On Si₃N₄ the precursor is taken up by reacting (Ru(tmm)(CO)₃ → Ru(tmm)(CO)₂* + CO), at about 10^-10 s⁻¹, or at about 10^-5 s⁻¹ if the product of another path (N–H* + Ru(tmm)(CO)₃ → N–Ru(CO)₃(tmm·H)*), which can fall back, is used up at once. Its calculated uptake is at least tenfold faster on TiN(100) by all 3 methods."}}, "run_times": {"about": "Measured hours of all the calculations that this pair draws on, most of which other records share. A card is a GPU.", "programs": ["dft", "dft", "PET-MAD-S 1.6.0", "dft-python", "simple-dftd3 1.7"], "r²SCAN+rVV10": {"core_hours": 1471.9}, "rev-vdW-DF2": {"core_hours": 188.9}, "optB88-vdW": {"core_hours": 241.51}, "HSE06-D3(BJ)": {"core_hours": 62.25, "card_hours": 0.06}, "ωB97M-V": {"core_hours": 196.22, "card_hours": 0.12}, "searches, and other runs": {"core_hours": 853.76, "card_hours": 0.32}}}